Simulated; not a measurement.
{"formula": "SrB2C2", "space_group": "I4/mcm", "property": "elastic stiffness", "method": {"name": "r²SCAN, from the stresses under strains of about 1% with the atoms relaxed, at 0 K", "program": "dft", "known_error": "In our tests of r²SCAN on semiconductors and insulators without moments, the bulk modulus was typically 6% from the measured one (167 crystals), and the shear modulus 4%, mostly too high (57)."}, "notes": ["The constants are the independent ones, in Voigt's notation, with x along a and y in the plane of a and b.", "The first three moduli are a polycrystal's, as Hill's means of Reuss's and Voigt's bounds, and they give the sound speeds and the Debye temperature. The hydrostatic bulk modulus is a single crystal's, in the limit of zero pressure. The minimum conductivity is Cahill's estimate of what vibrations alone would carry in the same solid fully disordered, at high temperature, and isn't the crystal's.", "An elastically stable crystal can still have unstable vibrations."], "caution": "Some of these results are doubtful; see the notes after them.", "structure": {"cell": {"a": 5.395, "c": 8.146}, "sites": [["Sr", "4a", 0, 0, 0.25], ["B", "8h", 0.1396, 0.6396, 0], ["C", "8h", 0.3416, 0.8416, 0]], "relaxed_in": "r²SCAN", "starting_structure": "a calculated one, made by putting other elements into a structure from the Materials Project or the Crystallography Open Database and relaxing it with the learned potential PET-OMat"}, "values": {"bulk_modulus_GPa": 135, "shear_modulus_GPa": 98.4, "young_modulus_GPa": 237, "poisson_ratio": 0.21, "elastically_stable": true, "elastic_constants_GPa": {"C11": 381, "C12": 194, "C13": 23.1, "C33": 162, "C44": 61.3, "C66": 205}, "density_g_per_cm3": 3.73, "hydrostatic_bulk_modulus_GPa": 114, "bulk_modulus_bounds_GPa": [114, 156], "shear_modulus_bounds_GPa": [85.7, 111], "universal_anisotropy_index": 1.8, "bulk_over_shear_modulus": 1.37, "young_moduli_along_x_y_z_GPa": [282, 282, 160], "linear_compressibilities_along_x_y_z_per_TPa": [1.51, 1.51, 5.76], "longitudinal_sound_speed_km_per_s": 8.44, "transverse_sound_speed_km_per_s": 5.13, "mean_sound_speed_km_per_s": 5.67, "debye_temperature_K": 740, "minimum_lattice_thermal_conductivity_W_per_m_K": 2.0}, "ground_state": {"method": "r²SCAN", "program": "dft", "energy_above_hull_meV_per_atom": 0, "magnetic_order": "none"}, "notes_on_the_results": {"notes": ["The crystal is so anisotropic that its polycrystal's bulk modulus, and what follows from that, is only a rough guide.", "The remaining notes are on the crystal's structure and ground state.", "At its size, the gap in r²SCAN is typically 20 to 40% too narrow, by our tests, and can be under half the real one."]}, "run_times": {"this_property": ["r²SCAN relaxation in a fixed cell for the elastic constants, 4 runs (10 atoms, 432 k-points): from 8 s (4 steps) to 11 s (5 steps) on 16 vCPUs (AMD EPYC), summing to 39 s."]}}